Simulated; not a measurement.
{"formula": "Zn2SnSe4", "space_group": "I-4", "property": "point defect", "of": {"defect": "Sn on Zn's site", "site": ["Zn", "2c", 0, 0.5, 0.25]}, "method": {"name": "DD-RSH-CAM supercell at one k-point, with the atoms held where r²SCAN+rVV10 left them after a search in PBEsol, and corrected for its size", "program": "VASP 6.6.1, with our DFT code for the band gap and the permittivities, and pydefect 0.10.1 for the correction"}, "notes": ["Charges from +2 to 0 were calculated, in a supercell of 56 atoms whose images lie 11.2 Å apart. There, at one mean-value k-point, away from Γ, VASP relaxed eleven defect structures with PBEsol, and then, with r²SCAN+rVV10, the best at each charge that the defect held. A relaxation stops, often at its first step in the second functional, once it is predicted to gain under 4 meV more in the first or 8 meV in the second, and that gain is counted. One that runs out of steps may have up to 50 meV left. The size correction (after Kumagai and Oba) uses a static permittivity of 10.3 to 10.5 by axis. Of two sites it is on the one that is lowest at a charge of +2, by 0.08 eV in PBEsol. Its other charges were started only there, and on another site its levels may differ.", "VASP then ran DD-RSH-CAM on four of the defect's structures and on the perfect cell, with the atoms held. Those are the states that were stable in r²SCAN or might become so, and the hybrid hasn't tested any other charge. The valence-band top is the perfect cell's highest level, moved by r²SCAN's step from its k-point to the true top, and the gap of 2.1 eV is DD-RSH-CAM's by our DFT code. These values leave out spin–orbit coupling, which narrows the ground state's gap by 0.11 eV. DD-RSH-CAM's share of exact exchange falls from 100% at short range to 14% at long range, which is the inverse of the crystal's electronic permittivity, and is half way between at 0.4 Å.", "Only the nearest neighbours are listed, so longer bonds may be left out.", "The remaining notes are on the crystal's structure and ground state.", "The gap in r²SCAN+rVV10 is typically 20 to 30% too narrow, by our tests.", "With spin–orbit coupling a gap in r²SCAN+rVV10 is usually too narrow, so it needn't be nearer the real one than the gap without."], "caution": "Some of these results are doubtful; see the notes after them.", "values": {"host_band_gap_eV": 2.14, "stable_charges": [2, 1, 0], "further_charges_may_be_stable": true, "transition_levels": [{"charges": "+2/+1", "above_valence_band_eV": 1.46, "below_conduction_band_eV": 0.68}, {"charges": "+1/0", "above_valence_band_eV": 1.54, "below_conduction_band_eV": 0.6}]}, "structure": {"cell": {"a": 5.586, "c": 11.244}, "sites": [["Zn", "2a", 0, 0, 0], ["Zn", "2c", 0, 0.5, 0.25], ["Sn", "2b", 0, 0, 0.5], ["Se", "8g", 0.2277, 0.2586, 0.8634]], "relaxed_in": "r²SCAN+rVV10", "starting_structure": "a calculated one from the Alexandria database"}, "ground_state": {"method": "r²SCAN+rVV10", "program": "our DFT code", "energy_above_hull_meV_per_atom": 27, "magnetic_order": "none"}, "notes_on_the_results": {"notes": ["As the Fermi level rises through the gap, the defect's charge goes from +2 to +1, then 0. (+2/+1) lies 1.46 eV above the valence-band top and 0.68 eV below the conduction-band bottom. (+1/0) lies 1.54 eV above the valence-band top and 0.60 eV below the conduction-band bottom. No negative state was found to be stable in the gap.", "Counting from the valence-band top, the study from r²SCAN+rVV10's energies, in HSE06's gap of 1.8 eV, has (+2/+1) at 1.00 eV; (+1/0) unsettled at 1.32 eV. That puts (+2/+1) 0.77 eV below HSE06's conduction-band bottom. That study's energy at a charge of +1 isn't plain r²SCAN's, whose self-interaction tends to spread a carrier. The trapped electron's energy is taken from its orbital, as calculated in the same structure without that carrier. Not all of that study's levels are settled.", "At a charge of +2, it has 4 Se at 2.56 Å, where Zn had 4 Se at 2.45 Å. At a charge of +1, with one unpaired electron and 88% of the atoms' spin on one Sn and four Se, it has 4 Se at 2.71 Å, where Zn had 4 Se at 2.45 Å. At a charge of 0, it has 4 Se at 2.77 to 2.84 Å, where Zn had 4 Se at 2.45 Å, and lies 0.5 Å off the site.", "With self-interaction taken out, the study in r²SCAN traps an electron 0.77 eV from the conduction-band bottom, at a charge of +1. Methods can differ by half an eV or more on such a carrier, even on one structure.", "No run was made at a negative charge, since the search stops where PBEsol shows no level of the defect's own for more electrons, so such a state isn't ruled out.", "The charge +1 is stable by only 0.04 eV, which is within this method's error, so it may not be stable at all.", "Another form of this crystal is 2 meV per atom lower, so this one may be unstable to a distortion that this supercell can't hold."], "on_the_method": {"known_error": "This sort of defect wasn't checked systematically, but donors' levels deeper than 0.1 eV were 0.4 eV from measured ones on average, and anion vacancies' 0.2 eV."}}, "run_times": {"this_property": ["Our DFT code, r²SCAN DFPT permittivity and Born charges with their ground state (7 atoms, 128 k-points, further k-points of its own for the field's response): 29 s on 16 vCPUs (AMD EPYC).", "Our DFT code, RPA@r²SCAN dielectric matrix at one q-point with its ground state (7 atoms, 4 k-points, 732 empty bands, 150 eV screening cutoff): 14 s on 16 vCPUs (AMD EPYC).", "Our DFT code, DD-RSH-CAM single point (7 atoms, 5×5×5 k-mesh): 64 s on 16 vCPUs (AMD EPYC).", "Our DFT code, DD-RSH-CAM's screened stand-in single point with band energies (7 atoms, 5×5×5 k-mesh, bands at 2 k-points): 1.9 min on 16 vCPUs (AMD EPYC).", "Our DFT code, r²SCAN single point, 2 runs (7 atoms): 6 s (4×4×4 k-mesh) and 11 s (245 k-points) on 4 vCPUs (AMD EPYC).", "Our DFT code, r²SCAN single point with band energies, 3 runs (7 atoms): from 7 s (4×4×4 k-mesh, bands at 3 k-points) to 11 s (4×4×4 k-mesh, bands at 49 k-points) on 4 vCPUs (AMD EPYC), summing to 26 s.", "Our DFT code, HSE06 single point with band energies (7 atoms, 5×5×5 k-mesh, bands at 2 k-points): 86 s on 16 vCPUs (AMD EPYC).", "Our DFT code, r²SCAN DFPT Γ-point phonons, permittivity and Born charges with their ground state (7 atoms, 128 k-points, further k-points of its own for the field's response): 49 s on 16 vCPUs (AMD EPYC).", "pydefect, finite-size charge corrections, 19 runs: 2 to 4 s each on 4 vCPUs (AMD EPYC), summing to 49 s.", "Its runs, timed or not, include those on the perfect crystal, and the semilocal search for the defect's structures."]}}